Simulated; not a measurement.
{"formula": "Re2Te3Se", "space_group": "P-1", "property": "Bader charges", "method": {"name": "r²SCAN+rVV10, with Bader's analysis of the density", "program": "our DFT code", "known_error": "In our tests on over 100 crystals, our DFT code's and VASP's mean charges of an element differed by 0.01 e in the median, and by about 0.3 e at most, in perchlorates, where our DFT code's match a calculation with all the electrons."}, "notes": ["Sites are numbered by element in the order of the structure's list, and are given only where an element's atoms differ by 0.05 e or more.", "A Bader charge is not an oxidation state: in a salt it's usually smaller, and in an alloy it also counts how the atoms share the space.", "Our own script averages the atoms' charges, and gives any maximum of the density on a bond between two like atoms of a non-metal or metalloid to those atoms.", "The values leave out spin–orbit coupling.", "The remaining notes are on the crystal's structure and ground state.", "Without spin–orbit coupling, a narrow gap in r²SCAN+rVV10 of a compound of Sb, Te, Hg or Tl can be too wide as well as too narrow."], "values": {"mean_charges_e": {"Re": 0.39, "Te": -0.12, "Se": -0.43}, "charges_of_unlike_sites_e": {"Re1": 0.45, "Re2": 0.34, "Te1": -0.2, "Te2": -0.08, "Te3": -0.09}, "mean_basin_volumes_Å3": {"Re": 16.1, "Te": 30.2, "Se": 25.7}}, "structure": {"cell": {"a": 6.949, "b": 7.117, "c": 7.159, "alpha": 75.02, "beta": 76.74, "gamma": 61.08}, "sites": [["Re", "2i", 0.0108, 0.3002, 0.0039], ["Re", "2i", 0.4207, 0.3223, 0.0109], ["Te", "2i", 0.157, 0.866, 0.1931], ["Te", "2i", 0.3535, 0.6566, 0.7348], ["Te", "2i", 0.3881, 0.1044, 0.7769], ["Se", "2i", 0.1031, 0.3916, 0.2711]], "relaxed_in": "r²SCAN+rVV10", "starting_structure": "a calculated one from the Open Quantum Materials Database"}, "ground_state": {"method": "r²SCAN+rVV10", "program": "our DFT code", "energy_above_hull_meV_per_atom": 37, "magnetic_order": "none"}, "run_times": {"this_property": ["Our DFT code, r²SCAN+rVV10 single point with Bader charges (12 atoms, 150 k-points): 42 s on 16 vCPUs (Intel Xeon)."]}}